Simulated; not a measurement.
{"formula": "K2SrF6", "space_group": "P-1", "property": "band gap", "method": {"name": "HSE06, without phonons or spin–orbit coupling, but for the values that name the coupling", "program": "dft", "known_error": "In our tests on 150 semiconductors to which it gave 1 to 4 eV, HSE06 missed the measured gap by 0.3 eV on average, and was up to about 1 eV too narrow in ionic ones."}, "notes": ["Coordinates of k are in the reciprocal axes of the conventional cell."], "values": {"band_gap_eV": 3.34, "gap_type": "indirect", "valence_top_at": "zone-boundary point k = (0, 0, 0.5)", "conduction_bottom_at": "zone-boundary point k = (0, 0.5, −0.5)", "least_direct_gap_eV": 3.37, "least_direct_gap_at": "zone-boundary point k = (0, 0.5, 0)", "band_gap_with_spin_orbit_eV": 3.34}, "structure": {"cell": {"a": 3.686, "b": 6.34, "c": 6.975, "alpha": 104.9, "beta": 98.69, "gamma": 106.64}, "sites": [["K", "2i", 0.1497, 0.3987, 0.7062], ["Sr", "1a", 0, 0, 0], ["F", "2i", 0.2045, 0.3044, 0.3226], ["F", "2i", 0.4167, 0.0832, 0.4516], ["F", "2i", 0.4062, 0.7664, 0.0622]], "relaxed_in": "r²SCAN", "starting_structure": "a calculated one from the Alexandria database"}, "ground_state": {"method": "r²SCAN", "program": "dft", "energy_above_hull_meV_per_atom": 75, "band_gap_eV": 2.22, "magnetic_order": "none"}, "notes_on_the_results": {"notes": ["Spin–orbit coupling doesn't change the gap in r²SCAN on this structure, and so is taken not to change HSE06's."]}, "run_times": {"this_property": ["HSE06 single point with band energies (9 atoms, 72 k-points, bands at 8 k-points): 12 s on 16 vCPUs (AMD EPYC).", "r²SCAN+SOC single point with band energies (9 atoms, 72 k-points, with a search for the band edges over many further k-points): 13 s on 16 vCPUs (Intel Xeon).", "Together these used 6.7 vCPU-minutes.", "Of these, the runs added for a study of the band edges with spin–orbit coupling (methods run: r²SCAN+SOC) used 3.5 vCPU-minutes.", "A calculation may also rest on runs that weren't added for it."]}}